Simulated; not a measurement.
{"formula": "C2H7NO2S", "space_group": "P2_1/c", "property": "relaxed structure and formation energy", "method": {"name": "r²SCAN+rVV10", "program": "dft", "known_error": "On molecular and organic crystals with hydrogen in our tests, none with a Hubbard U, it put 14 formation energies 0.1 eV per atom below their measured enthalpies, and made volumes 5% too small, on average. Its competing phases and elements may have used any of our builds. Put on one zero, their energies agreed within 0.13 meV per atom in nine of ten, but about one magnetic run in fifty ended in another state."}, "notes": ["The hull is built from a list of measured and predicted phases of these elements, in the same method. Most of those were relaxed by a learned potential and then loosely by DFT, which in a few left the potential's cell as it was.", "The formation energy leaves out zero-point energy, which matters with so much hydrogen, and in our tests those of compounds rich in N–H bonds lay 0.06 to 0.19 eV per atom below their measured enthalpies.", "The cohesive energy is relative to free atoms, and not to free molecules.", "An organic compound can lie far above the hull and still keep, since its bonds change only over high barriers.", "The groups are judged by their atoms' distances, and leave out bonds to metals.", "A label such as C1 counts that element's sites, in the structure's order.", "The formation energy is relative to graphite, H₂ molecules, O₂ molecules, N₂ molecules and orthorhombic S₈.", "In a crystal of molecules, the gap in r²SCAN+rVV10 was typically 35 to 45% narrower than by G₀W₀ in our tests."], "structure": {"cell": {"a": 6.721, "b": 8.489, "c": 8.452, "beta": 105.37}, "sites": [["C", "4e", 0.1377, 0.1461, 0.3244], ["C", "4e", 0.344, 0.5237, 0.237], ["H", "4e", 0.0809, 0.686, 0.6458], ["H", "4e", 0.1089, 0.0433, 0.3931], ["H", "4e", 0.1906, 0.1053, 0.2203], ["H", "4e", 0.2256, 0.066, 0.6965], ["H", "4e", 0.2582, 0.217, 0.4044], ["H", "4e", 0.3817, 0.5808, 0.1331], ["H", "4e", 0.4818, 0.0285, 0.818], ["O", "4e", 0.1925, 0.584, 0.4818], ["O", "4e", 0.4043, 0.7097, 0.895], ["N", "4e", 0.0449, 0.7463, 0.2346], ["S", "4e", 0.2527, 0.6664, 0.3515]], "relaxed_in": "r²SCAN+rVV10", "before_relaxation": {"source": "a measured one from the Crystallography Open Database", "space_group": "P2_1/c", "cell": {"a": 6.668, "b": 8.972, "c": 8.5, "beta": 104.36}, "sites": [["C", "4e", 0.1348, 0.157, 0.3115], ["C", "4e", 0.3425, 0.5327, 0.2342], ["H", "4e", 0.083, 0.703, 0.677], ["H", "4e", 0.113, 0.071, 0.371], ["H", "4e", 0.182, 0.131, 0.215], ["H", "4e", 0.231, 0.038, 0.7], ["H", "4e", 0.241, 0.219, 0.375], ["H", "4e", 0.372, 0.577, 0.151], ["H", "4e", 0.464, 0.013, 0.8], ["O", "4e", 0.1992, 0.5933, 0.482], ["O", "4e", 0.4148, 0.7176, 0.8911], ["N", "4e", 0.0534, 0.7476, 0.2415], ["S", "4e", 0.2594, 0.669, 0.3513]]}}, "values": {"formation_energy_eV_per_atom": -0.435, "energy_above_hull_meV_per_atom": 190, "cohesive_energy_eV_per_atom": 3.92, "band_gap_eV": 6.16, "gap_is_direct": false, "least_direct_gap_eV": 6.24, "density_g_per_cm3": 1.56, "volume_Å3_per_atom": 8.94, "magnetic_order": "none", "covalent_groups_of_non_metals_per_formula_unit": {"C2H7NO2S": 1}, "dimensions_of_bonding": 0, "is_polar": false, "nearest_neighbours_Å": {"H–N": 1.02, "C–H": 1.09, "O–S": 1.44}, "neighbours": {"C1": "3 H at 1.09 Å and 1 N at 1.47 Å", "C2": "3 H at 1.09 Å and 1 S at 1.76 Å", "H1": "1 N at 1.02 Å, facing 1 O at 1.95 Å (N–H···O 169°)", "H2, H3, H4, H5, H6 and H7": "1 C at 1.09 Å", "O1 and O2": "1 S at 1.44 to 1.45 Å", "N": "1 H at 1.02 Å, 1 C at 1.47 Å and 1 S at 1.63 Å (C–N–S 118°)", "S": "2 O at 1.44 and 1.45 Å (119° apart), 1 N at 1.63 Å and 1 C at 1.76 Å"}, "lowest_mixture_of_other_formulas": [{"formula": "H2O", "space_group": "R-3", "share_of_atoms": 0.308, "formation_energy_eV_per_atom": -1.067, "structure_is_from": "the Materials Project"}, {"formula": "(NH4)2CO3·H2O", "space_group": "Pnma", "share_of_atoms": 0.218, "formation_energy_eV_per_atom": -0.855, "structure_is_from": "OQMD"}, {"formula": "(NH4)2S5", "space_group": "P2_1/c", "share_of_atoms": 0.192, "formation_energy_eV_per_atom": -0.3, "structure_is_from": "the Materials Project"}, {"formula": "(NH4)2S", "space_group": "Fm-3m", "share_of_atoms": 0.141, "formation_energy_eV_per_atom": -0.377, "structure_is_from": "OQMD"}, {"formula": "C", "share_of_atoms": 0.141}], "energy_above_that_mixture_meV_per_atom": 190}, "measured": ["Measured at 150 K: a = 6.668 Å, b = 8.972 Å, c = 8.500 Å and β = 104.36° (Higgs et al., Acta Crystallographica E, 2002; COD 2201217). The relaxed volume is 5.6% smaller. In the measured cell, the relaxed fractional coordinates put every atom but H within 0.15 Å of its measured place, and every H within 0.32 Å. A measured place of H is often rough, above all where it was found with X-rays, which hardly see H and put it too near the atom that it is bonded to.", "Measured: volume 9.47 Å³/atom (150 K, diffraction)."], "notes_on_the_results": {"notes": ["DFT reaches this structure both by itself and after a learned potential has taken the relaxation's first steps. No distortion of lower symmetry was looked for, except any that an order of spins or orbitals brings, so the crystal may be unstable against one.", "Its volume ends 6% smaller than in the measured structure from which it began. The calculation leaves out thermal and zero-point expansion.", "The strongest bonds, judged by their lengths, form separate C₂H₇O₂NS groups, and the shortest contact between those is H–O at 1.95 Å. Between atoms other than H it is O–N at 2.96 Å.", "Another structure of this formula, one from the Materials Project in space group P-1, made of separate C₂H₆O₄NS₂ and C₂H₈N groups, lies 13 meV per atom below the crystal. That structure has a formation energy of −0.448 eV per atom and 8.6 Å³ per atom, and is listed with 52 atoms in its primitive cell. On its own mesh of k-points, that structure's gap is 6.5 eV in r²SCAN+rVV10.", "The relaxed crystal is itself among the listed phases, and the Materials Project or the COD lists a sample in its space group.", "No moments survive from a start with parallel spins.", "The band gap is indirect, from the zone-boundary point k = (0.5, 0, 0) to Γ. The least direct gap lies at Γ. Here k is in the reciprocal axes of the conventional cell."]}, "run_times": {"relaxation_and_ground_state": ["The learned potential PET-MAD, first guess at the structure, which DFT may not use (52 atoms): 34 s on 4 vCPUs (AMD EPYC).", "r²SCAN+rVV10 single point, 2 runs (52 atoms, 24 k-points, spin-polarised): 11 to 12 s each on 16 vCPUs (AMD EPYC).", "r²SCAN+rVV10 relaxation, 4 runs (52 atoms): from 15 s (90 k-points, 2 steps) to 30 s (24 k-points, 15 steps) on 16 vCPUs (AMD EPYC), summing to 78 s.", "r²SCAN+rVV10 single point with band energies, 2 runs (52 atoms, 24 k-points): 9 s (bands at 20 k-points) and 21 s (bands at 71 k-points) on 16 vCPUs (AMD EPYC).", "Together these used 37 vCPU-minutes."]}}